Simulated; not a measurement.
{"material": "amorphous Hf₀.₉Al₀.₁O₁.₉₅ on InAlAs₂", "family": "amorphous insulators on silicon, germanium and other cubic channels", "design": {"channel": "InAlAs2", "host": "Hf", "guest": "Al", "share": 0.1, "nitrogen": 0}, "what": "one periodic stack of amorphous Hf₀.₉Al₀.₁O₁.₉₅ and InAlAs₂(001), with two interfaces", "formula": "Al28Hf40In24As40O98", "method": "A stack is periodic, with two abrupt interfaces on InAlAs₂(001), and has no native oxide, interlayer, hydrogen or fixed charge. Both of the channel's faces end in Al and In. The insulator has just enough extra anions to take the electrons of the faces' cut bonds. The channel is an unstrained, ordered cell of eight atoms, and not a random alloy. The insulator was melted and quenched between the faces by the learned potential PET-MAD, with every mass set to 25 u, under restraints that keep the channel whole, its back bonds free of anions, the anions apart and the film unpolarised. Then r²SCAN relaxed it for up to about eight steps at one k-point, with the channel's inner planes held, and lined up the two sides by the potentials at their atoms. The insulator's edges are medians over 6 cells of the glass alone, which PET-MAD quenched and r²SCAN relaxed. They are from PBE0 with 1/ε∞ of exact exchange, in one snapshot of PET-MAD's zero-point and 300 K vibrations. The channel's edges are HSE06's at r²SCAN's lattice, with the valence edge raised as spin–orbit coupling raises r²SCAN's. The code is our DFT code, but for the channel's lattice and spin–orbit shift and the glass's ε∞, which are VASP's.", "check_against_measurements": {"summary": "This method failed its check, against internal photoemission from one group on 12 channels and photoemission from seven groups on silicon. Between channels, a change in the insulator's conduction edge over the channel's valence edge was 0.68 eV off (root mean square), where 0.5 was allowed and predicting no change gives 0.70. A change of insulator was 0.69 eV off for electrons, against 0.64, and 0.87 for holes, against 0.92. Without silica, both were about twice as far off as predicting no change. Against internal photoemission, the conduction edges of insulators other than silica lay 0.5 eV too low on silicon, on average, and 0.5 eV too high on germanium. Barriers for holes were 0.7 eV too high on average, and Al₂O₃'s and HfO₂'s on silicon 0.9 to 2.3 eV too high. Nine of the alloy channels weren't compared, SiGe among them. The channel's gap, which the barrier for electrons subtracts, is unchecked, as are the density, the permittivity and the bonds.", "properties": {}}, "caveats": ["The potential feels no long-range field, and it sets where the ions near the interface end up, and so the interface's dipole. Melting eight pairs again in r²SCAN moved their mean barriers by up to 0.7 eV, and the standard errors leave that out.", "A stack has a gap if r²SCAN gives it over 0.3 eV at its one k-point. The others are averaged in, and the mean is unsound if they are the majority.", "By our own rule, a cell is partly crystallised if its cations' strongest Bragg peak is over half a perfect crystal's. Glassy ones have 0.15 to 0.4 of it, and some lie between.", "The hybrid's gaps of these glasses can miss those of real films by about 2 eV either way. Silica's is 9.9 eV against a measured 8.9 (Afanas'ev and Stesmans, 2000)."], "this_stack": {"electron_barrier_ev": 1.801, "hole_barrier_ev": 2.904, "r2scan_gap_at_one_k_point_ev": 1.313}, "mean_of_all_stacks": {"electron_barrier_ev": 1.857, "hole_barrier_ev": 2.849, "percent_with_a_gap": 100.0}, "partly_crystallised": false, "strongest_bragg_peak_of_the_cations": 0.223, "mean_atom_of_the_channel_faces": {"bonds_to_insulator_anions": 2.062, "bonds_to_insulator_cations": 0.062, "bonds_along_the_face": 0.0, "share_with_under_four_bonds": 0.062}, "largest_force_left_ev_angstrom": 0.092, "quench_ps": 13.8, "structure_from_learned_potential": {"lattice_angstrom": [[11.771, 0.0, 0.0], [0.0, 11.771, 0.0], [0.0, 0.0, 30.321]], "sites_fractional": [["Al", 0.9813, 0.967, 0.5098], ["In", 0.3062, 0.2777, 0.4774], ["Al", 0.9891, 0.4805, 0.4884], ["In", 0.259, 0.7714, 0.4889], ["Al", 0.5005, 0.9516, 0.4835], ["In", 0.7758, 0.2764, 0.472], ["Al", 0.4959, 0.4953, 0.5003], ["In", 0.8023, 0.7423, 0.4859], ["As", 0.126, 0.3718, 0.441], ["As", 0.4058, 0.1095, 0.4382], ["As", 0.1087, 0.8851, 0.4418], ["As", 0.3881, 0.6246, 0.4418], ["As", 0.6099, 0.388, 0.4354], ["As", 0.9082, 0.1267, 0.4377], ["As", 0.6397, 0.8559, 0.437], ["As", 0.9072, 0.6113, 0.4318], ["Al", 0.0057, 0.2508, 0.3878], ["In", 0.2477, 0.9985, 0.3901], ["Al", 0.0103, 0.7569, 0.3886], ["In", 0.2554, 0.5088, 0.3897], ["Al", 0.5086, 0.2529, 0.388], ["In", 0.7609, 0.0095, 0.3904], ["Al", 0.5013, 0.7442, 0.39], ["In", 0.7501, 0.5018, 0.3869], ["As", 0.1142, 0.125, 0.3397], ["As", 0.3858, 0.375, 0.3397], ["As", 0.1142, 0.625, 0.3397], ["As", 0.3858, 0.875, 0.3397], ["As", 0.6142, 0.125, 0.3397], ["As", 0.8858, 0.375, 0.3397], ["As", 0.6142, 0.625, 0.3397], ["As", 0.8858, 0.875, 0.3397], ["Al", 0.0, 0.0, 0.2912], ["In", 0.25, 0.25, 0.2912], ["Al", 0.0, 0.5, 0.2912], ["In", 0.25, 0.75, 0.2912], ["Al", 0.5, 0.0, 0.2912], ["In", 0.75, 0.25, 0.2912], ["Al", 0.5, 0.5, 0.2912], ["In", 0.75, 0.75, 0.2912], ["As", 0.1142, 0.375, 0.2426], ["As", 0.3858, 0.125, 0.2426], ["As", 0.1142, 0.875, 0.2426], ["As", 0.3858, 0.625, 0.2426], ["As", 0.6142, 0.375, 0.2426], ["As", 0.8858, 0.125, 0.2426], ["As", 0.6142, 0.875, 0.2426], ["As", 0.8858, 0.625, 0.2426], ["Al", 0.0, 0.25, 0.1941], ["In", 0.25, 0.0, 0.1941], ["Al", 0.0, 0.75, 0.1941], ["In", 0.25, 0.5, 0.1941], ["Al", 0.5, 0.25, 0.1941], ["In", 0.75, 0.0, 0.1941], ["Al", 0.5, 0.75, 0.1941], ["In", 0.75, 0.5, 0.1941], ["As", 0.1142, 0.125, 0.1456], ["As", 0.3858, 0.375, 0.1456], ["As", 0.1142, 0.625, 0.1456], ["As", 0.3858, 0.875, 0.1456], ["As", 0.6142, 0.125, 0.1456], ["As", 0.8858, 0.375, 0.1456], ["As", 0.6142, 0.625, 0.1456], ["As", 0.8858, 0.875, 0.1456], ["Al", 0.996, 0.0032, 0.0972], ["In", 0.2523, 0.2446, 0.098], ["Al", 0.9977, 0.5014, 0.0959], ["In", 0.2403, 0.7618, 0.0943], ["Al", 0.4926, 0.0038, 0.0955], ["In", 0.7366, 0.2604, 0.0971], ["Al", 0.4953, 0.5043, 0.0993], ["In", 0.754, 0.7484, 0.0964], ["As", 0.1032, 0.3584, 0.0523], ["As", 0.3704, 0.1194, 0.044], ["As", 0.0982, 0.8876, 0.0407], ["As", 0.3858, 0.6315, 0.0511], ["As", 0.5933, 0.3793, 0.0482], ["As", 0.8708, 0.1251, 0.053], ["As", 0.6063, 0.8693, 0.0507], ["As", 0.8964, 0.6342, 0.0441], ["Al", 0.975, 0.2422, 0.0009], ["In", 0.1968, 0.0427, 0.989], ["Al", 0.9738, 0.7842, 0.9854], ["In", 0.2559, 0.4837, 0.0163], ["Al", 0.4544, 0.2725, 0.997], ["In", 0.7573, 0.9792, 0.0071], ["Al", 0.5156, 0.7336, 0.9988], ["In", 0.7243, 0.525, 0.0104], ["O", 0.1349, 0.2202, 0.7919], ["O", 0.1219, 0.59, 0.7536], ["O", 0.9416, 0.4608, 0.6007], ["O", 0.0225, 0.134, 0.9642], ["O", 0.3925, 0.2559, 0.6628], ["O", 0.4801, 0.8599, 0.8419], ["O", 0.5482, 0.5778, 0.6673], ["O", 0.9023, 0.3499, 0.9756], ["O", 0.369, 0.0973, 0.8242], ["O", 0.8388, 0.6425, 0.5453], ["O", 0.5027, 0.4396, 0.8228], ["Hf", 0.2747, 0.6658, 0.6409], ["Hf", 0.4972, 0.096, 0.7354], ["O", 0.7501, 0.9044, 0.5925], ["O", 0.2778, 0.8466, 0.7552], ["Hf", 0.1741, 0.9613, 0.5942], ["O", 0.3156, 0.664, 0.7061], ["Hf", 0.2749, 0.5051, 0.7362], ["O", 0.1157, 0.0832, 0.8659], ["O", 0.8459, 0.0215, 0.519], ["O", 0.9401, 0.9627, 0.8957], ["O", 0.6113, 0.639, 0.9742], ["O", 0.8707, 0.4058, 0.5095], ["O", 0.9071, 0.1358, 0.8348], ["O", 0.4936, 0.4224, 0.6053], ["Hf", 0.0551, 0.2895, 0.7356], ["O", 0.3174, 0.6505, 0.7935], ["Hf", 0.0328, 0.0605, 0.7964], ["O", 0.7341, 0.099, 0.6163], ["O", 0.1093, 0.0418, 0.7341], ["O", 0.7249, 0.8059, 0.7508], ["O", 0.4391, 0.5889, 0.5387], ["Hf", 0.9833, 0.1592, 0.8981], ["Hf", 0.1542, 0.6189, 0.9091], ["O", 0.9611, 0.4172, 0.7211], ["O", 0.0785, 0.2222, 0.6758], ["O", 0.4284, 0.8043, 0.9625], ["O", 0.4421, 0.4641, 0.7357], ["O", 0.1178, 0.907, 0.8189], ["O", 0.8409, 0.6604, 0.7085], ["Hf", 0.7508, 0.2091, 0.832], ["Hf", 0.705, 0.2358, 0.655], ["O", 0.6163, 0.1631, 0.7889], ["O", 0.5252, 0.7279, 0.7513], ["O", 0.6113, 0.7418, 0.5683], ["O", 0.2229, 0.9483, 0.9192], ["O", 0.0024, 0.5378, 0.8901], ["O", 0.7169, 0.3596, 0.8066], ["O", 0.8542, 0.2089, 0.6746], ["Hf", 0.969, 0.0853, 0.6876], ["O", 0.8485, 0.956, 0.6876], ["Hf", 0.5315, 0.0353, 0.835], ["Hf", 0.6547, 0.6573, 0.7102], ["O", 0.3657, 0.0283, 0.6975], ["O", 0.6899, 0.7791, 0.6607], ["O", 0.6313, 0.1497, 0.8728], ["Hf", 0.294, 0.089, 0.8882], ["O", 0.4044, 0.8593, 0.5102], ["O", 0.5709, 0.9763, 0.5338], ["Al", 0.0839, 0.4778, 0.5871], ["O", 0.6288, 0.7952, 0.9104], ["Hf", 0.715, 0.0531, 0.5531], ["Hf", 0.4467, 0.7778, 0.8997], ["Hf", 0.7728, 0.8939, 0.9036], ["O", 0.4291, 0.2443, 0.76], ["O", 0.2455, 0.1305, 0.6203], ["O", 0.9458, 0.164, 0.7491], ["Hf", 0.4682, 0.4172, 0.6705], ["Hf", 0.6781, 0.6287, 0.9061], ["O", 0.625, 0.4744, 0.5366], ["O", 0.295, 0.7021, 0.8873], ["O", 0.2507, 0.1729, 0.9432], ["O", 0.1364, 0.6084, 0.6093], ["O", 0.7149, 0.5743, 0.6114], ["Hf", 0.8, 0.4689, 0.5693], ["Hf", 0.224, 0.2878, 0.6492], ["Hf", 0.5636, 0.3101, 0.5598], ["Hf", 0.0897, 0.8881, 0.8851], ["O", 0.6775, 0.2089, 0.526], ["O", 0.0634, 0.546, 0.5323], ["Al", 0.5831, 0.108, 0.926], ["O", 0.0684, 0.7574, 0.9401], ["O", 0.5455, 0.2107, 0.9613], ["Hf", 0.3782, 0.5419, 0.8418], ["Hf", 0.0267, 0.7092, 0.5611], ["O", 0.8318, 0.7311, 0.8918], ["Hf", 0.2026, 0.928, 0.7021], ["O", 0.5345, 0.9636, 0.7719], ["O", 0.8356, 0.2691, 0.8905], ["O", 0.3476, 0.363, 0.9753], ["O", 0.4363, 0.354, 0.514], ["O", 0.6048, 0.3287, 0.6996], ["O", 0.0716, 0.816, 0.726], ["Hf", 0.6916, 0.9529, 0.6522], ["Hf", 0.8894, 0.4175, 0.9163], ["O", 0.9568, 0.7221, 0.787], ["Hf", 0.5658, 0.3666, 0.7677], ["O", 0.9403, 0.7555, 0.612], ["O", 0.171, 0.8024, 0.556], ["O", 0.9508, 0.8191, 0.5168], ["O", 0.9132, 0.9507, 0.7788], ["Hf", 0.2951, 0.2616, 0.8025], ["O", 0.2835, 0.4304, 0.7993], ["O", 0.4139, 0.7121, 0.609], ["O", 0.5296, 0.9463, 0.6273], ["O", 0.0601, 0.3114, 0.9062], ["O", 0.6871, 0.6639, 0.8274], ["O", 0.2934, 0.2637, 0.8697], ["Hf", 0.889, 0.8362, 0.7351], ["Al", 0.3782, 0.7365, 0.7507], ["Hf", 0.9523, 0.5709, 0.7417], ["O", 0.2295, 0.8292, 0.6478], ["O", 0.3455, 0.9674, 0.587], ["O", 0.1722, 0.3656, 0.5969], ["O", 0.6647, 0.5232, 0.7553], ["O", 0.0823, 0.7172, 0.8545], ["O", 0.5201, 0.1785, 0.5959], ["O", 0.1641, 0.5015, 0.957], ["Hf", 0.9172, 0.6401, 0.8474], ["O", 0.2136, 0.3482, 0.7209], ["Hf", 0.1375, 0.7561, 0.7842], ["O", 0.775, 0.5211, 0.9457], ["Hf", 0.4105, 0.0871, 0.6317], ["O", 0.7811, 0.513, 0.8679], ["O", 0.6971, 0.0175, 0.9419], ["Hf", 0.4771, 0.8534, 0.5736], ["Hf", 0.6223, 0.8088, 0.8022], ["Hf", 0.2255, 0.3462, 0.9238], ["O", 0.694, 0.9355, 0.8435], ["O", 0.85, 0.8568, 0.9697], ["Hf", 0.5418, 0.5894, 0.5906], ["O", 0.6105, 0.0942, 0.687], ["O", 0.8804, 0.5252, 0.7977], ["O", 0.2616, 0.4842, 0.884], ["O", 0.3021, 0.4813, 0.6642], ["Al", 0.7301, 0.515, 0.8098], ["O", 0.081, 0.0195, 0.5468], ["O", 0.4606, 0.0359, 0.9014], ["O", 0.5054, 0.6171, 0.8851], ["O", 0.7118, 0.3368, 0.6012], ["Hf", 0.7742, 0.7349, 0.601], ["O", 0.0826, 0.9892, 0.6512]]}, "structure_after_r2scan": {"lattice_angstrom": [[11.771, 0.0, 0.0], [0.0, 11.771, 0.0], [0.0, 0.0, 30.321]], "sites_fractional": [["Al", 0.9785, 0.967, 0.5082], ["In", 0.3013, 0.2764, 0.4788], ["Al", 0.9858, 0.4827, 0.487], ["In", 0.2558, 0.7713, 0.4894], ["Al", 0.4976, 0.9539, 0.4826], ["In", 0.7733, 0.278, 0.4722], ["Al", 0.495, 0.4955, 0.4994], ["In", 0.7982, 0.7461, 0.4861], ["As", 0.1241, 0.3709, 0.4408], ["As", 0.4036, 0.1121, 0.4381], ["As", 0.1085, 0.8844, 0.4409], ["As", 0.3864, 0.6259, 0.4423], ["As", 0.6086, 0.3878, 0.435], ["As", 0.9077, 0.1288, 0.4389], ["As", 0.6379, 0.857, 0.4369], ["As", 0.9034, 0.6151, 0.4317], ["Al", 0.0045, 0.2505, 0.3878], ["In", 0.2476, 0.9987, 0.3901], ["Al", 0.0097, 0.7565, 0.3884], ["In", 0.2549, 0.508, 0.39], ["Al", 0.5079, 0.2529, 0.3879], ["In", 0.7613, 0.0105, 0.391], ["Al", 0.5006, 0.7446, 0.3899], ["In", 0.7499, 0.5018, 0.387], ["As", 0.1142, 0.125, 0.3397], ["As", 0.3858, 0.375, 0.3397], ["As", 0.1142, 0.625, 0.3397], ["As", 0.3858, 0.875, 0.3397], ["As", 0.6142, 0.125, 0.3397], ["As", 0.8858, 0.375, 0.3397], ["As", 0.6142, 0.625, 0.3397], ["As", 0.8858, 0.875, 0.3397], ["Al", 0.0, 0.0, 0.2912], ["In", 0.25, 0.25, 0.2912], ["Al", 0.0, 0.5, 0.2912], ["In", 0.25, 0.75, 0.2912], ["Al", 0.5, 0.0, 0.2912], ["In", 0.75, 0.25, 0.2912], ["Al", 0.5, 0.5, 0.2912], ["In", 0.75, 0.75, 0.2912], ["As", 0.1142, 0.375, 0.2426], ["As", 0.3858, 0.125, 0.2426], ["As", 0.1142, 0.875, 0.2426], ["As", 0.3858, 0.625, 0.2426], ["As", 0.6142, 0.375, 0.2426], ["As", 0.8858, 0.125, 0.2426], ["As", 0.6142, 0.875, 0.2426], ["As", 0.8858, 0.625, 0.2426], ["Al", 0.0, 0.25, 0.1941], ["In", 0.25, 0.0, 0.1941], ["Al", 0.0, 0.75, 0.1941], ["In", 0.25, 0.5, 0.1941], ["Al", 0.5, 0.25, 0.1941], ["In", 0.75, 0.0, 0.1941], ["Al", 0.5, 0.75, 0.1941], ["In", 0.75, 0.5, 0.1941], ["As", 0.1142, 0.125, 0.1456], ["As", 0.3858, 0.375, 0.1456], ["As", 0.1142, 0.625, 0.1456], ["As", 0.3858, 0.875, 0.1456], ["As", 0.6142, 0.125, 0.1456], ["As", 0.8858, 0.375, 0.1456], ["As", 0.6142, 0.625, 0.1456], ["As", 0.8858, 0.875, 0.1456], ["Al", 0.9959, 0.0045, 0.0968], ["In", 0.2494, 0.2455, 0.0971], ["Al", 0.9969, 0.5017, 0.0952], ["In", 0.239, 0.7625, 0.0948], ["Al", 0.4962, 0.0016, 0.0959], ["In", 0.7348, 0.2622, 0.098], ["Al", 0.4947, 0.5052, 0.099], ["In", 0.7524, 0.75, 0.0963], ["As", 0.0966, 0.3553, 0.05], ["As", 0.3807, 0.1234, 0.0444], ["As", 0.0993, 0.8884, 0.0397], ["As", 0.3835, 0.6326, 0.0511], ["As", 0.595, 0.3822, 0.0475], ["As", 0.8671, 0.1264, 0.054], ["As", 0.6034, 0.8666, 0.0489], ["As", 0.8961, 0.6381, 0.0438], ["Al", 0.9555, 0.2459, 0.9986], ["In", 0.2256, 0.0279, 0.9908], ["Al", 0.969, 0.7874, 0.9849], ["In", 0.2501, 0.4861, 0.0175], ["Al", 0.4559, 0.2809, 0.9966], ["In", 0.7546, 0.9826, 0.0068], ["Al", 0.5099, 0.7307, 0.9969], ["In", 0.7275, 0.5254, 0.0088], ["O", 0.1446, 0.2276, 0.791], ["O", 0.1154, 0.6021, 0.7502], ["O", 0.9398, 0.4655, 0.5995], ["O", 0.9803, 0.1376, 0.9603], ["O", 0.3844, 0.2611, 0.66], ["O", 0.4726, 0.865, 0.8421], ["O", 0.5448, 0.5812, 0.6674], ["O", 0.886, 0.3623, 0.9771], ["O", 0.3647, 0.1065, 0.8262], ["O", 0.8338, 0.6467, 0.5451], ["O", 0.4582, 0.4056, 0.8228], ["Hf", 0.2703, 0.6726, 0.6395], ["Hf", 0.4887, 0.0991, 0.7348], ["O", 0.7459, 0.9064, 0.5926], ["O", 0.2707, 0.8534, 0.7554], ["Hf", 0.1691, 0.966, 0.5946], ["O", 0.3114, 0.6755, 0.7051], ["Hf", 0.268, 0.516, 0.7339], ["O", 0.1093, 0.0884, 0.866], ["O", 0.8399, 0.0144, 0.5176], ["O", 0.9313, 0.9652, 0.8926], ["O", 0.604, 0.6355, 0.9718], ["O", 0.8673, 0.4088, 0.5084], ["O", 0.8988, 0.1435, 0.8326], ["O", 0.4966, 0.4234, 0.6056], ["Hf", 0.0605, 0.2975, 0.736], ["O", 0.3127, 0.655, 0.7924], ["Hf", 0.0316, 0.07, 0.7963], ["O", 0.7268, 0.1022, 0.6158], ["O", 0.1069, 0.0489, 0.7343], ["O", 0.7192, 0.8141, 0.7509], ["O", 0.4363, 0.5868, 0.5382], ["Hf", 0.9727, 0.1655, 0.8967], ["Hf", 0.1465, 0.6221, 0.9088], ["O", 0.9589, 0.4208, 0.7224], ["O", 0.0723, 0.2267, 0.6756], ["O", 0.4205, 0.7999, 0.9608], ["O", 0.4327, 0.4667, 0.736], ["O", 0.1105, 0.9135, 0.8183], ["O", 0.8311, 0.6619, 0.7085], ["Hf", 0.7427, 0.2165, 0.8322], ["Hf", 0.6978, 0.2386, 0.6546], ["O", 0.6068, 0.1735, 0.7882], ["O", 0.5192, 0.7352, 0.7511], ["O", 0.6079, 0.744, 0.5679], ["O", 0.2212, 0.9479, 0.9176], ["O", 0.9978, 0.5429, 0.8887], ["O", 0.6995, 0.3686, 0.8094], ["O", 0.8443, 0.2107, 0.6757], ["Hf", 0.9632, 0.0923, 0.6893], ["O", 0.8431, 0.9605, 0.6868], ["Hf", 0.5233, 0.0403, 0.8358], ["Hf", 0.6469, 0.6617, 0.7106], ["O", 0.3604, 0.0312, 0.6961], ["O", 0.6835, 0.7831, 0.661], ["O", 0.6266, 0.1521, 0.8727], ["Hf", 0.286, 0.0947, 0.889], ["O", 0.402, 0.8606, 0.5088], ["O", 0.5679, 0.9785, 0.5329], ["Al", 0.0816, 0.4817, 0.5855], ["O", 0.621, 0.7965, 0.9087], ["Hf", 0.7125, 0.0524, 0.5527], ["Hf", 0.4404, 0.7749, 0.8978], ["Hf", 0.7664, 0.8981, 0.9033], ["O", 0.4165, 0.2453, 0.7572], ["O", 0.2388, 0.1307, 0.6188], ["O", 0.9471, 0.1759, 0.7494], ["Hf", 0.461, 0.4218, 0.6701], ["Hf", 0.6737, 0.6321, 0.9049], ["O", 0.6239, 0.476, 0.5355], ["O", 0.2902, 0.6976, 0.8844], ["O", 0.2354, 0.1715, 0.9456], ["O", 0.133, 0.6116, 0.6081], ["O", 0.7113, 0.5759, 0.6111], ["Hf", 0.7969, 0.4717, 0.5688], ["Hf", 0.2161, 0.288, 0.6467], ["Hf", 0.5621, 0.3115, 0.5592], ["Hf", 0.0824, 0.8931, 0.8844], ["O", 0.6771, 0.2092, 0.5258], ["O", 0.0603, 0.5484, 0.5308], ["Al", 0.5778, 0.1128, 0.9262], ["O", 0.0621, 0.7623, 0.939], ["O", 0.5433, 0.2217, 0.9591], ["Hf", 0.3613, 0.5417, 0.8411], ["Hf", 0.0229, 0.7109, 0.5604], ["O", 0.8258, 0.7369, 0.8902], ["Hf", 0.1949, 0.9327, 0.7017], ["O", 0.5283, 0.97, 0.7725], ["O", 0.8276, 0.2784, 0.8891], ["O", 0.3427, 0.3656, 0.9762], ["O", 0.4364, 0.3542, 0.513], ["O", 0.5958, 0.33, 0.7002], ["O", 0.0647, 0.8237, 0.7251], ["Hf", 0.6866, 0.957, 0.652], ["Hf", 0.8856, 0.4238, 0.9161], ["O", 0.9499, 0.7281, 0.786], ["Hf", 0.5556, 0.3657, 0.7676], ["O", 0.9367, 0.7587, 0.6113], ["O", 0.1677, 0.8034, 0.5554], ["O", 0.9514, 0.8182, 0.5143], ["O", 0.9125, 0.9611, 0.7758], ["Hf", 0.303, 0.279, 0.8064], ["O", 0.2559, 0.442, 0.7963], ["O", 0.4091, 0.7155, 0.6072], ["O", 0.5248, 0.9491, 0.6261], ["O", 0.0502, 0.3181, 0.9089], ["O", 0.6856, 0.6689, 0.8257], ["O", 0.2862, 0.2683, 0.8737], ["Hf", 0.8826, 0.8426, 0.7347], ["Al", 0.3722, 0.7446, 0.7508], ["Hf", 0.9469, 0.5754, 0.7407], ["O", 0.2233, 0.8366, 0.6463], ["O", 0.3411, 0.9708, 0.5854], ["O", 0.1692, 0.3681, 0.5944], ["O", 0.6519, 0.526, 0.7565], ["O", 0.0769, 0.723, 0.8534], ["O", 0.5137, 0.1806, 0.5944], ["O", 0.1598, 0.5096, 0.9579], ["Hf", 0.9112, 0.6461, 0.8463], ["O", 0.2075, 0.3638, 0.7129], ["Hf", 0.1308, 0.7631, 0.7836], ["O", 0.7806, 0.5381, 0.9447], ["Hf", 0.406, 0.0889, 0.6307], ["O", 0.7772, 0.5174, 0.8672], ["O", 0.6895, 0.0201, 0.9421], ["Hf", 0.4728, 0.8564, 0.5726], ["Hf", 0.6174, 0.8147, 0.8022], ["Hf", 0.2165, 0.3486, 0.9266], ["O", 0.6879, 0.9398, 0.8433], ["O", 0.8457, 0.8602, 0.9688], ["Hf", 0.5382, 0.592, 0.5901], ["O", 0.6012, 0.097, 0.686], ["O", 0.876, 0.5291, 0.7967], ["O", 0.2476, 0.484, 0.8835], ["O", 0.3042, 0.4978, 0.6611], ["Al", 0.727, 0.5202, 0.8088], ["O", 0.0754, 0.0192, 0.5463], ["O", 0.4541, 0.0429, 0.9026], ["O", 0.5002, 0.6149, 0.8799], ["O", 0.7113, 0.338, 0.6003], ["Hf", 0.7701, 0.7371, 0.6018], ["O", 0.076, 0.996, 0.6515]]}, "definitions": "The barrier for holes is the channel's valence edge less the insulator's, and that for electrons is the insulator's conduction edge less the channel's. By our own rule, the glass's valence edge passes over one filled level for every 20 anions, which in oxides usually puts it 0.2 to 0.7 eV under the highest, and with nitrogen can put it further. Its conduction edge passes over up to as many empty levels that are spread over fewer than ten atoms.", "run_times": ["r²SCAN and HSE06 on the channel's crystal in our DFT code (8 atoms): 322 s on 16 vCPUs (Intel Xeon).", "melt, quench and vibrations of the glass with PET-MAD, 6 runs (103 atoms): 2,058 to 2,235 s each on 4 vCPUs (AMD EPYC).", "r²SCAN relaxation of the glass in our DFT code, 6 runs (103 atoms): 117 to 565 s each on 16 vCPUs (AMD EPYC, Intel Xeon).", "levels of the glass in our DFT code, once with HSE06 and twice with dielectric-dependent PBE0, 6 runs (103 atoms): 446 to 1,844 s each on 16 vCPUs (AMD EPYC, Intel Xeon).", "melt and quench of the insulator on the channel with PET-MAD, 10 runs (230 atoms): 615 to 1,079 s each on 16 vCPUs (AMD EPYC, Intel Xeon).", "r²SCAN relaxation of the stack in our DFT code, 10 runs (230 atoms): 261 to 886 s each on 16 vCPUs (AMD EPYC, Intel Xeon)."]}